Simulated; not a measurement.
{"formula": "Li2Pd3B", "space_group": "P4_332", "property": "relaxed structure and ground state", "method": {"name": "PBE", "program": "dft", "in_general": "The crystal is relaxed with density functional theory in a plane-wave PAW code, using PBE, a GGA functional, with spin. DFT starts from a learned potential's guess (PET-MAD or PET-OMat) where that lies near the starting structure, and from the starting structure too where the guess goes far. A few collinear magnetic orders are tried wherever a moment survives, and the relaxation keeps the starting symmetry unless such an order lowers it. All this is at 0 K, for perfectly ordered crystals, without zero-point energy, spin–orbit coupling, a Hubbard U or long-range dispersion forces."}, "structure": {"cell": {"a": 6.818}, "sites": [["Li", "8c", 0.4449, 0.4449, 0.4449], ["Pd", "12d", 0.125, 0.6951, 0.5549], ["B", "4a", 0.125, 0.125, 0.125]], "relaxed_in": "PBE", "starting_structure": "a measured one from the Crystallography Open Database", "before_relaxation": {"space_group": "P4_332", "cell": {"a": 6.753}, "sites": [["Li", "8c", 0.4428, 0.4428, 0.4428], ["Pd", "12d", 0.125, 0.6958, 0.5542], ["B", "4a", 0.125, 0.125, 0.125]]}}, "values": {"volume_Å3_per_atom": 13.21, "density_g_per_cm3": 7.21, "formation_energy_eV_per_atom": -0.463, "band_gap_eV": 0.0, "magnetic_order": "none"}, "measured": ["Measured at an unlisted temperature: a = 6.753 Å (Eibenstein and Jung, Journal of Solid State Chemistry, 1997; COD 1511224). The relaxed volume is 2.9% larger. In the measured cell, the relaxed fractional coordinates put every atom within 0.03 Å of its measured place."], "notes_on_the_results": {"notes": ["Relaxed Li₂Pd₃B: space group P4_332, 24 atoms in the primitive cell, 13.21 Å³ per atom, 7.21 g/cm³", "Neighbours: Li has 3 Li at 2.59 Å and 9 Pd (3 at 2.74, 3 at 2.86 and 3 at 2.87 Å). Pd has 2 B at 2.15 Å (152° apart), 6 Li (2 at 2.74, 2 at 2.86 and 2 at 2.87 Å) and 6 Pd (4 at 2.81 and 2 at 3.00 Å). B has 6 Pd at 2.15 Å.", "Formation energy: −0.463 eV per atom, from bcc Li (space group Im-3m), fcc Pd (space group Fm-3m) and α-rhombohedral B (space group R-3m).", "Magnetism: no moments. No lower state came from starting with parallel spins.", "Band gap (PBE): none, so it is a metal. The density of states at the Fermi level, averaged over about 0.1 eV, is 0.38 per eV per atom."]}, "run_times": {"this_calculation": ["PBE single point, 5 runs (24 atoms): from 12 s (5×5×5 k-mesh, light settings) to 32 s (250 k-points) on 4 vCPUs, summing to 97 s.", "PBE relaxation (24 atoms, 128 k-points, 6 steps): 9 s on 16 vCPUs (AMD EPYC).", "PBE single point with band energies (24 atoms, 128 k-points, bands at 48 k-points): 9 s on 16 vCPUs (AMD EPYC).", "Together these used 11 vCPU-minutes."]}}